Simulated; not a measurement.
{"formula": "Rb2LuSi4O10F", "space_group": "P2_1/m", "property": "electric field gradients and quadrupole couplings", "method": {"name": "r²SCAN", "program": "dft", "known_error": "In our tests on 74 crystals, 83 quadrupole couplings of various elements lay typically 10% from the measured ones, and within 25% four times in five, though small ones can be far off."}, "notes": ["The gradients are for atoms at rest. Vzz is the tensor's principal value of largest size. A coupling is the size of eQVzz/h, for the isotope's tabulated quadrupole moment Q (Stone, IAEA, INDC(NDS)-0833, 2021). A site's number counts its element's sites in the structure's order.", "Spin–orbit coupling is left out, which can move the gradients at and beside Lu. In our tests it moved some heavy elements' by next to nothing, and Bi's in Bi₂Se₃ by over half.", "The remaining notes are on the crystal's structure and ground state.", "The gap in r²SCAN is typically 20 to 30% too narrow, by our tests."], "structure": {"cell": {"a": 11.683, "b": 8.537, "c": 11.854, "beta": 111.74}, "sites": [["Rb", "2e", 0.0021, 0.25, 0.4698], ["Rb", "2e", 0.0827, 0.25, 0.08], ["Rb", "2e", 0.4641, 0.25, 0.0302], ["Rb", "2e", 0.5551, 0.25, 0.4487], ["Lu", "4f", 0.2938, 0.0034, 0.7098], ["Si", "4f", 0.0172, 0.0688, 0.7542], ["Si", "4f", 0.224, 0.5675, 0.9638], ["Si", "4f", 0.2448, 0.0669, 0.3835], ["Si", "4f", 0.3866, 0.5625, 0.2281], ["O", "2e", 0.2775, 0.25, 0.3664], ["O", "2e", 0.5975, 0.25, 0.7836], ["O", "2e", 0.8183, 0.25, 0.0363], ["O", "2e", 0.9704, 0.25, 0.7466], ["O", "4f", 0.094, 0.0293, 0.8987], ["O", "4f", 0.096, 0.0335, 0.6734], ["O", "4f", 0.1054, 0.0419, 0.2831], ["O", "4f", 0.2563, 0.0239, 0.5166], ["O", "4f", 0.2734, 0.5039, 0.1044], ["O", "4f", 0.3204, 0.5394, 0.9011], ["O", "4f", 0.3418, 0.5345, 0.3424], ["O", "4f", 0.4903, 0.53, 0.7533], ["F", "2e", 0.3212, 0.25, 0.7498], ["F", "2e", 0.732, 0.25, 0.3228]], "relaxed_in": "r²SCAN", "starting_structure": "a measured one from the Crystallography Open Database"}, "values": {"sites": {"Rb1": {"Vzz_1e21_V_per_m2": 7.24, "asymmetry": 0.23, "Vzz_axis": "at 79° to its shortest bond (to O)", "isotope": "87Rb", "quadrupole_coupling_size_MHz": 23.4, "highest_NQR_line_MHz": 11.8}, "Rb2": {"Vzz_1e21_V_per_m2": 2.94, "asymmetry": 0.0, "Vzz_axis": "at 83° to its shortest bond (to O)", "isotope": "87Rb", "quadrupole_coupling_size_MHz": 9.47, "highest_NQR_line_MHz": 4.74}, "Rb3": {"Vzz_1e21_V_per_m2": 4.39, "asymmetry": 0.53, "Vzz_axis": "at 59° to its shortest bond (to O)", "isotope": "87Rb", "quadrupole_coupling_size_MHz": 14.2, "highest_NQR_line_MHz": 7.4}, "Rb4": {"Vzz_1e21_V_per_m2": 3.07, "asymmetry": 0.66, "Vzz_axis": "at 75° to its shortest bond (to O)", "isotope": "87Rb", "quadrupole_coupling_size_MHz": 9.91, "highest_NQR_line_MHz": 5.3}, "Lu": {"Vzz_1e21_V_per_m2": 16.2, "asymmetry": 0.19, "isotope": "175Lu", "quadrupole_coupling_size_MHz": 1370, "highest_NQR_line_MHz": 292}, "Si1": {"Vzz_1e21_V_per_m2": -2.92, "asymmetry": 0.08}, "Si2": {"Vzz_1e21_V_per_m2": -3.23, "asymmetry": 0.1}, "Si3": {"Vzz_1e21_V_per_m2": -3.38, "asymmetry": 0.09}, "Si4": {"Vzz_1e21_V_per_m2": -3.44, "asymmetry": 0.07}, "O1": {"Vzz_1e21_V_per_m2": 8.48, "asymmetry": 0.22, "isotope": "17O", "quadrupole_coupling_size_MHz": 5.25, "highest_NQR_line_MHz": 1.56}, "O2": {"Vzz_1e21_V_per_m2": 9.42, "asymmetry": 0.18, "isotope": "17O", "quadrupole_coupling_size_MHz": 5.83, "highest_NQR_line_MHz": 1.74}, "O3": {"Vzz_1e21_V_per_m2": 8.51, "asymmetry": 0.22, "isotope": "17O", "quadrupole_coupling_size_MHz": 5.27, "highest_NQR_line_MHz": 1.57}, "O4": {"Vzz_1e21_V_per_m2": 8.54, "asymmetry": 0.13, "isotope": "17O", "quadrupole_coupling_size_MHz": 5.29, "highest_NQR_line_MHz": 1.58}, "O5": {"Vzz_1e21_V_per_m2": 7.69, "asymmetry": 0.34, "isotope": "17O", "quadrupole_coupling_size_MHz": 4.76, "highest_NQR_line_MHz": 1.4}, "O6": {"Vzz_1e21_V_per_m2": 4.47, "asymmetry": 0.03, "isotope": "17O", "quadrupole_coupling_size_MHz": 2.76, "highest_NQR_line_MHz": 0.829}, "O7": {"Vzz_1e21_V_per_m2": 8.58, "asymmetry": 0.2, "isotope": "17O", "quadrupole_coupling_size_MHz": 5.31, "highest_NQR_line_MHz": 1.58}, "O8": {"Vzz_1e21_V_per_m2": 4.63, "asymmetry": 0.11, "isotope": "17O", "quadrupole_coupling_size_MHz": 2.86, "highest_NQR_line_MHz": 0.857}, "O9": {"Vzz_1e21_V_per_m2": 7.89, "asymmetry": 0.49, "isotope": "17O", "quadrupole_coupling_size_MHz": 4.88, "highest_NQR_line_MHz": 1.4}, "O10": {"Vzz_1e21_V_per_m2": 4.35, "asymmetry": 0.13, "isotope": "17O", "quadrupole_coupling_size_MHz": 2.7, "highest_NQR_line_MHz": 0.806}, "O11": {"Vzz_1e21_V_per_m2": 8.66, "asymmetry": 0.24, "isotope": "17O", "quadrupole_coupling_size_MHz": 5.36, "highest_NQR_line_MHz": 1.59}, "O12": {"Vzz_1e21_V_per_m2": 4.7, "asymmetry": 0.06, "isotope": "17O", "quadrupole_coupling_size_MHz": 2.91, "highest_NQR_line_MHz": 0.873}, "F1": {"Vzz_1e21_V_per_m2": 3.93, "asymmetry": 0.45}, "F2": {"Vzz_1e21_V_per_m2": 4.07, "asymmetry": 0.35}}}, "ground_state": {"method": "r²SCAN", "program": "dft", "energy_above_hull_meV_per_atom": 0, "magnetic_order": "none"}, "run_times": {"this_property": ["r²SCAN single point with electric field gradients (72 atoms, 48 k-points): 26 s on 16 vCPUs (AMD EPYC)."]}}